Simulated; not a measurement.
{"formula": "Na3OsN3", "space_group": "Cmcm", "property": "effective masses", "method": {"name": "r²SCAN without spin–orbit coupling or phonons, as the bare bands' conductivity masses, averaged over each edge's carriers at 300 K", "program": "The DFT code and BoltzTraP2 26.3.1"}, "notes": ["A carrier's mass is the harmonic mean over directions.", "The distance to the next band is the least at one k-point, among the states within 0.1 eV of the edge.", "Coordinates of k are in the reciprocal axes of the conventional cell.", "The remaining notes are on the crystal's structure and ground state.", "One of its competing phases is an azide, and r²SCAN makes azides too stable beside N₂. So an azide can seem stable though the real one would release energy by giving off N₂.", "The gap in r²SCAN is typically 20 to 30% too narrow, by our tests."], "caution": "Some of these results are doubtful; see the notes after them.", "values": {"electron_mass_mₑ": 3.4, "electron_masses_by_direction_mₑ": {"along b": 1.7, "along c": 5.2, "along a": 8.9}, "electron_density_of_states_mass_mₑ": 5.9, "effective_density_of_conduction_states_at_300_K_per_cm3": 3.6e+20, "conduction_bottom_at": "near k = (0.75, 0, 0)", "distance_to_the_next_conduction_band_eV": 0.32, "hole_mass_mₑ": 6.7, "hole_masses_by_direction_mₑ": {"along c": 3.8, "along a": 7.8, "along b": 17}, "hole_density_of_states_mass_mₑ": 7.5, "effective_density_of_valence_states_at_300_K_per_cm3": 5.1e+20, "valence_top_at": "near k = (0, 0.62, 0)", "distance_to_the_next_valence_band_eV": 0.19}, "structure": {"cell": {"a": 8.359, "b": 10.524, "c": 5.069}, "sites": [["Na", "4c", 0, 0.1029, 0.25], ["Na", "8g", 0.2083, 0.3904, 0.25], ["Os", "4c", 0, 0.7015, 0.25], ["N", "4c", 0, 0.8688, 0.25], ["N", "8g", 0.184, 0.6214, 0.25]], "relaxed_in": "r²SCAN", "starting_structure": "a guess, made by putting other elements into another crystal's structure, and relaxing or resizing it with learned potentials"}, "ground_state": {"method": "r²SCAN", "program": "dft", "energy_above_hull_meV_per_atom": 0, "magnetic_order": "none"}, "notes_on_the_results": {"on_the_method": {"known_error": "We have no test on bands as narrow as its electrons' and holes', whose masses depend strongly on the functional, and whose real carriers often hop as small polarons."}}, "run_times": {"this_property": ["r²SCAN single point with band energies, 2 runs (14 atoms, 48 k-points): 12 s (bands at 1 k-point) and 17 s (bands at 48 k-points) on 4 vCPUs (Intel Xeon).", "r²SCAN single point with band energies, 4 runs (14 atoms, 48 k-points): from 9 s (bands at 182 k-points) to 19 s (bands at 264 k-points) on 16 vCPUs (Intel Xeon), summing to 56 s.", "BoltzTraP2, band interpolation and Boltzmann transport (14 atoms, 6 bands, 458 irreducible k-points): 5 s on 4 vCPUs (Intel Xeon).", "Together these used 17 vCPU-minutes."]}}